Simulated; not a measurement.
{"formula": "VAl12", "space_group": "Im-3", "property": "Bader charges", "method": {"name": "r²SCAN, with Bader's analysis of the density", "program": "our DFT code", "known_error": "In our tests on over 100 crystals, our DFT code's and VASP's mean charges of an element differed by 0.01 e in the median, and by about 0.3 e at most, in perchlorates, where our DFT code's match a calculation with all the electrons."}, "notes": ["A Bader charge is not an oxidation state: in a salt it's usually smaller, and in an alloy it also counts how the atoms share the space.", "Our own script averages the atoms' charges, and gives any maximum of the density on a bond between two like atoms of a non-metal or metalloid to those atoms.", "Electrons between the atoms, as in an electride, count as an atom's unless the density has a maximum there.", "The remaining notes are on the crystal's structure and ground state.", "r²SCAN can give a metal moments that are too large, or that the real one lacks, and can choose the wrong order."], "structure": {"cell": {"a": 7.524}, "sites": [["V", "2a", 0, 0, 0], ["Al", "24g", 0, 0.1863, 0.3066]], "relaxed_in": "r²SCAN", "starting_structure": "a calculated one, made by putting other elements into a structure from the Materials Project or the Crystallography Open Database and relaxing it with the learned potential PET-OMat"}, "values": {"mean_charges_e": {"V": -0.16, "Al": 0.01}, "mean_basin_volumes_Å3": {"V": 14.7, "Al": 16.5}}, "ground_state": {"method": "r²SCAN", "program": "our DFT code", "energy_above_hull_meV_per_atom": 35, "magnetic_order": "ferromagnetic"}, "run_times": {"this_property": ["Our DFT code, r²SCAN single point with Bader charges (13 atoms, 8×8×8 k-mesh, spin-polarised): 36 s on 16 vCPUs (AMD EPYC)."]}}